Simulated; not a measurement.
{"step": "Me-amd* → CH3NC(CH3)NCH2* + H*", "covered_by": "B*, 32 in the cell, or 23.6 a nm²", "abbreviations": {"Me-amd": "N,N'-dimethylacetamidinate, C4H9N2"}, "face": "Ru(10-15)", "about": "Part of a network of reactions for the thermal atomic layer deposition of Ru on itself. The slab was cut from the crystal at rev-vdW-DF2's lattice (a = 2.711, c = 4.276 Å), and is 7.2 Å thick, with its lowest 50% of atoms held. It has narrow (0001) terraces, between steps of both close-packed sorts. In rev-vdW-DF2's tests of this slab with Cl, CO and an adatom, a finer k-mesh than the energies' moved an energy of adsorption by up to 0.01 eV (0.6%), a wider cell (where the site was the same) by 0.01 eV (0.6%), and more held layers by 0.13 eV (7.0%), where the percentages are of those energies' mean size.", "method": "Plane-wave PAW DFT in our DFT code. rev-vdW-DF2 made the structures and vibrations, from starts that learned potentials proposed, and r²SCAN+rVV10, optB88-vdW and RPBE are single points on those structures. optB88-vdW is close kin to rev-vdW-DF2, so their agreement shows little. RPBE has no dispersion, so it binds large fragments too weakly, to the slab and to each other. A star marks what is adsorbed. Energies are electronic, with no zero-point energy unless they say so. PET-MAD ran with D3 dispersion. The slab is Ru80, with its lowest 40 atoms held, in a cell of 1.35 nm² by 27.5 Å, with a dipole correction. Its k-mesh is 2×2 shifted for structures and 3×3 for energies, which are extrapolated from a Gaussian smearing of 0.2 eV. Each energy had a search for lower electronic states. rev-vdW-DF2's also tested for a magnet, and the other methods have spin only where it found one. In a bond or a structure the slab's atoms are marked (s) and the layer's (l), and z is from the slab's highest atom under the layer alone. Atoms count as bonded within 1.22 times the sum of their covalent radii plus 0.1 Å, and hollows of different stacking aren't told apart. Wavenumbers are with the slab held still, so by the reduced mass the stretch of a bond to one of its atoms is too low, by up to about half where that atom is much the lighter. The layer is held still too, so the stretch of a heavy atom's bond to one of its light atoms can be several times too low. The layer serves as the surface. Its atoms stay near their places in the lowest arrangement found in which all touch the slab, and none of the slab's moves by over about 1.8 Å. Each energy is taken against that layer alone. Whatever the equation names is added to the whole layer. Whether such a layer would form, or last at a process's temperature, isn't tested here. Each reactant and product is at its lowest found, in a cell of its own with the whole layer.", "the_layer_alone_in_rev-vdW-DF2": {"copies_by_their_bonds": {"B to 2 Ru": 10, "B to 3 Ru": 10, "B to 4 Ru": 4, "B to 6 Ru": 3, "B to 5 Ru": 3, "B to 1 Ru": 1, "B to 7 Ru": 1}, "contacts_of_bonding_length_between_copies": {"B–B": 46}, "copies_under_a_slab_atom": 3, "it_rebuilds_the_face": "It moves atoms of the slab by up to about 1.6 Å."}, "search": "The learned potential PET-MAD began 18 scans and 40 guesses with the bonds half made, and refined the lowest. Another search began from a low pose of Me-amd* that DFT had relaxed, and DFT also tried pulling that apart. DFT tried only the lowest few paths, and a lower one may exist. Moves between sites are taken to be faster than the step.", "known_errors": ["Against 15 barriers of small molecules on Ru, Rh, Ir and NiAl, derived from measurements (three are those of functionals that match molecular beams, one of them RPBE), the mean absolute error was 0.41 eV (46% of the mean size) in rev-vdW-DF2, 0.50 (55%) in r²SCAN+rVV10, 0.35 (39%) in optB88-vdW and 0.16 (18%) in RPBE. On average rev-vdW-DF2 put the 7 from the gas 0.56 eV (77%) too low, the 5 splittings on the surface 0.29 eV (31%) too low and the 3 recombinations 0.28 eV (22%) too high. In rev-vdW-DF2, 29 differences between them of over 0.2 eV (0.87 on average) were 58% off, and 86% had the right sign. So rev-vdW-DF2 missed our pass mark (0.2 eV and 25%, with differences under 50% off and 85% right in sign). RPBE met it. Trends between faces are barely tested. No measured case had a halogen, a precursor or a large ligand, or was on Mo or a silicide.", "That check is of clean faces. Among spectators only two values were checked, water's binding among O on Ru and CO's barrier to burning among O on Rh (with 0.44 of a layer, against the measured 0.5), and the mean absolute error was 0.18 eV (20% of the mean size) in rev-vdW-DF2, 0.33 (37%) in r²SCAN+rVV10, 0.18 (21%) in optB88-vdW and 0.27 (30%) in RPBE. These are too few for a pass.", "A lower arrangement may exist. A fragment that is no step's reactant has seldom had such a start.", "Of 161 random states and tops on covered faces, a search twice as long from another seed found one lower by over 0.1 eV for 29 (18%), by 1.12 eV at most, and only a higher one for 25. It found one for 1 of the 2 that had none.", "In 14 random cases with no spin in the narrower cells, VASP's r²SCAN+rVV10 gave the saddles' heights over their two ends within 0.008 eV of this program's on average (1.0% of their mean size), and 0.04 eV at worst."], "outcome": "The top is a saddle that was converged on DFT's forces, with a negative curvature along its mode. DFT relaxations from its two sides gave the structures before and after it. Those could stop at 0.05 eV/Å, so either may be a shelf and no true minimum.", "top_above_the_reactants_eV": {"covered": {"rev-vdW-DF2": 1.28, "r²SCAN+rVV10": 1.3, "optB88-vdW": 1.48, "RPBE": 1.57, "range": "0.29 eV, 21% of their mean size (0.20 eV without RPBE)"}, "clean": {"rev-vdW-DF2": 0.67, "r²SCAN+rVV10": 0.7, "optB88-vdW": 0.77, "RPBE": 0.85}}, "top_above_the_products_eV": {"covered": {"rev-vdW-DF2": 2.19, "r²SCAN+rVV10": 2.11, "optB88-vdW": 2.22, "RPBE": 2.47, "range": "0.36 eV, 16% of their mean size (0.11 eV without RPBE)"}, "clean": {"rev-vdW-DF2": 0.83, "r²SCAN+rVV10": 0.89, "optB88-vdW": 0.87, "RPBE": 0.94}}, "reaction_energy_eV": {"covered": {"rev-vdW-DF2": -0.91, "r²SCAN+rVV10": -0.8, "optB88-vdW": -0.74, "RPBE": -0.9, "range": "0.17 eV, 20% of their mean size (0.17 eV without RPBE)", "signs": "agree"}, "clean": {"rev-vdW-DF2": -0.16, "r²SCAN+rVV10": -0.19, "optB88-vdW": -0.1, "RPBE": -0.09}}, "rise_of_the_top_from_the_clean_face_eV": {"rev-vdW-DF2": -0.21, "r²SCAN+rVV10": 0.01, "optB88-vdW": -0.12, "RPBE": -0.31, "range": "0.32 eV, 197% of their mean size (0.22 eV without RPBE)", "signs": "too near zero to tell"}, "rates": {"about": "By transition-state theory, at kT/h over the highest in free energy of the top and the two sides, with no tunnelling, diffusion or count of equivalent paths. Where two fragments meet, a constant is per site, and is to be multiplied by both coverages. The adsorbate's atoms vibrate harmonically on a rigid slab, with imaginary modes and those under 50 cm⁻¹ raised to that, which understates the entropy of what is loosely bound. They leave out the layer's own vibrations and the entropy of its arrangements.", "°C": [200, 300, 400], "forward": {"rev-vdW-DF2_zero_point_change_to_the_top_eV": -0.16, "rev-vdW-DF2_prefactor_over_the_top_at_300_°C_per_s": "1.4e+12", "log10_rate_constant_per_s": {"rev-vdW-DF2": [0.2, 2.3, 3.8], "r²SCAN+rVV10": [-0.1, 2.1, 3.6], "optB88-vdW": [-2.0, 0.5, 2.3], "RPBE": [-2.9, -0.3, 1.6], "range": [3.1, 2.6, 2.2], "range_without_RPBE": [2.2, 1.8, 1.5]}}, "backward": {"rev-vdW-DF2_zero_point_change_to_the_top_eV": -0.1, "rev-vdW-DF2_prefactor_over_the_top_at_300_°C_per_s": "9.9e+12", "log10_rate_constant_per_s": {"rev-vdW-DF2": [-9.4, -5.4, -2.6], "r²SCAN+rVV10": [-8.5, -4.7, -2.0], "optB88-vdW": [-9.7, -5.7, -2.9], "RPBE": [-12.4, -7.9, -4.7], "range": [3.9, 3.2, 2.7], "range_without_RPBE": [1.2, 1.0, 0.9]}}}, "in_rev-vdW-DF2": {"apart": {"Me-amd*": "N to 1 B (×2)", "CH3NC(CH3)NCH2*": "C to 1 B; N to 1 B (×2)", "H*": "H to 1 B"}, "along_the_path": {"before": {"eV_against_the_top_on_the_structures_mesh": -0.79, "parting_C1–H2_Å": 1.1, "bonded": "N to 1 Ru; N to 1 B"}, "top": {"eV_against_the_top_on_the_structures_mesh": 0.0, "parting_C1–H2_Å": 1.68, "bonded": "C to 1 Ru; H to 1 Ru; N to 1 Ru; N to 1 B"}, "after": {"eV_against_the_top_on_the_structures_mesh": -0.08, "parting_C1–H2_Å": 2.11, "bonded": "C to 1 Ru; H to 1 Ru; N to 1 Ru; N to 1 B"}}, "at_the_top": {"bonds_to_the_slab_Å": {"C1–Ru(s)": [2.37], "H2–Ru(s)": [1.6], "N5–Ru(s)": [2.05], "N11–B(l)": [1.51]}, "own_bonds_Å": {"C1–N5": 1.42, "N5–C6": 1.33, "C6–C7": 1.5, "C6–N11": 1.36, "N11–C12": 1.46}, "bader_charge_e": -0.58, "bader_charges_e": {"C1": 0.27, "N5": -1.12, "C6": 1.01, "C7": 0.03, "N11": -1.37, "C12": 0.34}, "work_function_eV": {"the_layer_alone": 5.26, "with_it": 4.0}, "wavenumbers_cm-1": "590i 63 98 107 143 157 181 272 302 325 351 383 452 547 561 577 674 747 861 986 1006 1027 1074 1094 1141 1162 1208 1351 1381 1411 1419 1421 1434 1447 1457 1505 2052 2931 2953 2960 2987 3005 3030 3043 3067", "structure_Å": "C1 0.00 0.00 1.63; H2 -0.65 -1.47 1.18; H3 0.19 -0.53 2.58; H4 0.91 0.49 1.26; N5 -1.12 0.87 1.64; C6 -1.91 1.18 2.67; C7 -1.48 1.00 4.09; H8 -1.55 1.95 4.63; H9 -2.14 0.28 4.61; H10 -0.45 0.64 4.15; N11 -3.12 1.72 2.39; C12 -3.97 2.24 3.46; H13 -4.88 2.65 3.01; H14 -4.25 1.45 4.18; H15 -3.47 3.06 4.00; Ru(s) -0.31 -1.23 -0.37; Ru(s) -1.85 1.15 -0.25; B(l) -3.61 1.69 0.96"}}, "doubts": ["Some of these results are doubtful; see the notes after them."], "notes_on_the_results": {"doubts": ["Me-amd* moves an atom of the slab or the layer by 1.23 Å, so it doesn't simply lie on the face as that was cut.", "CH3NC(CH3)NCH2* moves distant atoms of the slab or the layer by up to 0.75 Å, so its energy may include a change of the face itself.", "The top moves an atom of the slab or the layer by 0.76 Å, so it doesn't simply lie on the face as that was cut.", "In rev-vdW-DF2 the minimum just after the top is shallow, and lies about 2.11 eV above the products' own states. The way on from there wasn't followed, so the barrier may be too low."]}, "run_times": ["a search for a fragment's layers with the learned potential PET-MAD (112 atoms): 5,247 s on 16 vCPUs (AMD EPYC).", "anneals by molecular dynamics, and relaxations with a learned potential, and not DFT (112 atoms): 122 s on one shared H100.", "relaxations with a learned potential, and not DFT (112 atoms): 3 s on one shared H100.", "rev-vdW-DF2 relaxation of a slab in our DFT code, 5 runs (112 atoms): 165 to 262 s each on 16 vCPUs (AMD EPYC).", "rev-vdW-DF2 single point on a slab in our DFT code, with a search for lower electronic states, 4 runs (112 to 127 atoms): 61 to 1,299 s each on 16 vCPUs (AMD EPYC, Intel Xeon).", "a search for a fragment's poses with the learned potential PET-MAD (127 atoms): 1,741 s on 16 vCPUs (AMD EPYC).", "a search for a step's saddles with the learned potential PET-MAD, 2 runs (127 atoms): 1,274 to 1,361 s each on 16 vCPUs (AMD EPYC).", "rev-vdW-DF2 search for a saddle and its ends in our DFT code, with the learned potential PET-MAD choosing the steps, 3 runs (127 atoms): 903 to 1,732 s each on 16 vCPUs (AMD EPYC).", "r²SCAN+rVV10 single point on a slab in our DFT code, with a search for lower electronic states, 2 runs (112 to 127 atoms): 614 to 1,334 s each on 16 vCPUs (Intel Xeon).", "optB88-vdW single point on a slab in our DFT code, with a search for lower electronic states, 2 runs (112 to 127 atoms): 120 to 237 s each on 16 vCPUs (AMD EPYC, Intel Xeon).", "RPBE single point on a slab in our DFT code, with a search for lower electronic states, 2 runs (112 to 127 atoms): 88 to 108 s each on 16 vCPUs (AMD EPYC).", "rev-vdW-DF2 force constants of an adsorbate by finite differences in our DFT code, 3 runs (127 atoms): 839 to 1,346 s each on 16 vCPUs (AMD EPYC, Intel Xeon)."]}